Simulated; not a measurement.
{"formula": "La2In3", "space_group": "Fdd2", "property": "electric field gradients and quadrupole couplings", "method": {"name": "r²SCAN", "program": "dft", "known_error": "In our tests on 74 crystals, 83 quadrupole couplings of various elements lay typically 10% from the measured ones, and within 25% four times in five, though small ones can be far off."}, "notes": ["The gradients are for atoms at rest. Vzz is the tensor's principal value of largest size. A coupling is the size of eQVzz/h, for the isotope's tabulated quadrupole moment Q (Stone, IAEA, INDC(NDS)-0833, 2021). A site's number counts its element's sites in the structure's order.", "Spin–orbit coupling is left out, which can move the gradients at and beside In. In our tests it moved some heavy elements' by next to nothing, and Bi's in Bi₂Se₃ by over half."], "caution": "Some of these results are doubtful; see the notes after them.", "structure": {"cell": {"a": 11.242, "b": 16.574, "c": 6.414}, "sites": [["La", "16b", 0.0756, 0.1988, 0], ["In", "8a", 0, 0, 0.1702], ["In", "16b", 0.0687, 0.1189, 0.5066]], "relaxed_in": "r²SCAN", "starting_structure": "a guess, made by putting other elements into a known structure and scaling its cell"}, "values": {"sites": {"La": {"Vzz_1e21_V_per_m2": 2.84, "asymmetry": 0.32, "isotope": "139La", "quadrupole_coupling_size_MHz": 14.1, "highest_NQR_line_MHz": 3.0}, "In1": {"Vzz_1e21_V_per_m2": -2.7, "asymmetry": 0.74, "Vzz_axis": "at 52° to its shortest bond (to In)", "isotope": "115In", "quadrupole_coupling_size_MHz": 50.3, "highest_NQR_line_MHz": 8.0}, "In2": {"Vzz_1e21_V_per_m2": 12.5, "asymmetry": 0.65, "Vzz_axis": "at 37° to its shortest bond (to In)", "isotope": "115In", "quadrupole_coupling_size_MHz": 233, "highest_NQR_line_MHz": 37.4}}}, "ground_state": {"method": "r²SCAN", "program": "dft", "energy_above_hull_meV_per_atom": 26, "magnetic_order": "none"}, "notes_on_the_results": {"notes": ["By Löwdin's projections, In1's p orbital along the axis of Vzz holds 0.78 electrons, and the two across it 0.72 each on average; In2's p orbital along the axis of Vzz holds 0.60 electrons, and the two across it 0.81 each on average. These counts move charge from anions to cations, so they compare only between sites with like neighbours, and to about 0.03 electron. In our tests such counts followed large changes of a gradient, but not always those of about 10%.", "At La, a coarser mesh of k-points may change the gradient by up to a quarter, or by 0.04 × 10²¹ V/m² where it is small."]}, "run_times": {"this_property": ["r²SCAN single point with electric field gradients, 2 runs (10 atoms): 31 s (675 k-points) and 50 s (1,500 k-points) on 16 vCPUs.", "r²SCAN single point (10 atoms, 324 k-points): 59 s on 4 vCPUs (AMD EPYC).", "Together these used 26 vCPU-minutes."]}}